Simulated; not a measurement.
{"material": "amorphous SiO₂/largely crystalline HfO₂ with an oxide layer of 75% W and 25% Na", "family": "dipole layers between amorphous silica and largely crystalline hafnia", "design": {"dopant": "W", "codopant": "Na", "share": 25}, "added_cations_1e14_per_cm2": {"Na": 1.81, "W": 5.44}, "method": "Learned potentials made this structure. NEP89 quenched the two films, and PET-MAD relaxed them, and then, with every mass set to 25 u, melted the middle of the stack at 5000 K, held it at 3200 K for 4.5 ps, cooled it to 1400 K in 9 ps and then to 100 K, and relaxed it. r²SCAN at 500 eV (PAW, Γ point, dipole correction) then relaxed it for up to 12 steps, towards 0.12 eV/Å. Atoms tagged 0 stayed where the potentials put them, and those tagged 2 moved as one body. The undoped stacks' and crystalline oxides' values were calculated beforehand in the DFT code, with the same PAW files. A threshold shift is the vacuum step of a blank, which is the same stack with a layer of HfO₂, less this stack's.", "check_against_measurements": "This method missed its check: for six elements, differences between mean shifts were 0.32 V off, where 0.25 was allowed and predicting no change gives 0.44. That supports a large change's direction, and not its size. The other quantities are unchecked. No measured shift was compared for Na. No measured shift was compared for W.", "limits": "There is no silicon channel, gate metal or fixed charge, and the layer was put at the interface by hand. The potentials have no explicit long-range electrostatics. PET-MAD's energies favour large dipoles more than r²SCAN's do, so it probably exaggerates differences between layers. The slab's free faces can set its gap. The melt's height is fixed by an assumed volume for each oxide, which the added thickness mostly repeats.", "note": "This is one small glass. Its step scatters from glass to glass by 0.6 to 1.2 V, depending on the layer, so only the mean of many is a prediction. A state's shares are as the DFT code divides it among the atoms, and another division would give other shares.", "zero_of_the_shifts": "The blank only adds HfO₂ to HfO₂, which should shift nothing, yet its vacuum step lies 0.26 ± 0.05 V from that of the stack with no layer, for an unknown cause. So the zero of these shifts is unsure by about that much, and those from the blank were mostly more negative than the measured ones.", "threshold_shift_of_all_cells_V": {"mean": -0.614, "standard_error": 0.08, "cells": 126, "mean_from_the_stack_with_no_layer": -0.355}, "r2SCAN": {"vacuum_step_hafnia_less_silica_eV": -1.887, "slab_gap_eV": 3.4, "highest_filled_state_shares": {"O": 0.96, "Si": 0.02, "Hf": 0.0, "W": 0.02, "Na": 0.0}, "lowest_empty_state_shares": {"O": 0.35, "Si": 0.0, "Hf": 0.04, "W": 0.6, "Na": 0.0}, "threshold_shift_V": 0.62, "largest_force_left_eV_per_angstrom": 1.008, "dopants": {"Na": {"effective_coordination_number": 4.66, "oxygen_bond_angstrom": 2.478, "share_of_its_oxygens_on_Si": 0.3, "share_of_its_oxygens_on_Hf": 0.1}, "W": {"effective_coordination_number": 4.31, "oxygen_bond_angstrom": 1.824, "share_of_its_oxygens_on_Si": 0.24, "share_of_its_oxygens_on_Hf": 0.32}}, "Si_O_Si_bridges": 45, "oxygens_on_one_Si": 6, "O_O_bonds": 0}, "structure_from_the_learned_potentials": {"cell_angstrom": [10.5, 10.5, 30.0], "elements": "O O Si O O O O O O Si Si O Si Si Si O O O Si O O O Si O O O Si Si O O Si O O O Si O Si O O Si O O O O O Si O Si O Si Si O O Si Si Si O O O O O Si O O O O Si Si O O O O Hf O O Hf Hf O O Hf O O O Hf O O O O O O O O O Hf O O O Hf Hf O O Hf O Hf O O Hf O Hf O Hf O O O Hf O Hf Hf O O O O O Hf Hf O Hf Hf Hf Hf O O O O O O Hf O O O O Hf O O O W O W O O O Na W O W O Na O O W O O O O O W O O O O O", "tags": "011110111000001011111011111000010110111000100010011000110110111011010101211221211111222112112222112221111222212121111222221121121111112211222222111111111111111111111111111", "positions_angstrom": [[4.499, 5.243, 7.972], [1.706, 2.614, 9.906], [4.591, 4.299, 11.655], [6.635, 8.331, 13.356], [2.495, 8.463, 11.639], [5.368, 9.921, 7.802], [5.01, 4.982, 13.053], [8.922, 0.495, 9.716], [8.792, 6.386, 10.892], [0.792, 3.009, 8.623], [7.914, 2.068, 6.348], [8.447, 5.785, 8.482], [2.76, 0.124, 5.608], [0.438, 2.083, 5.838], [8.067, 6.905, 9.535], [2.792, 8.955, 5.195], [0.338, 5.282, 12.288], [8.765, 8.336, 9.143], [9.505, 6.266, 12.342], [6.43, 6.947, 9.378], [0.074, 9.362, 10.862], [0.823, 3.657, 5.453], [3.782, 8.427, 10.662], [5.889, 1.057, 9.801], [7.861, 9.187, 11.292], [5.035, 2.711, 11.755], [1.297, 2.019, 11.396], [3.788, 9.513, 7.996], [1.086, 4.467, 7.904], [6.609, 2.054, 5.343], [2.963, 7.455, 6.025], [3.922, 6.975, 9.971], [4.731, 3.863, 5.718], [6.261, 0.461, 12.328], [5.068, 6.019, 9.348], [4.02, 1.155, 5.19], [1.836, 4.648, 12.58], [10.039, 7.701, 12.868], [5.154, 8.815, 11.387], [8.201, 5.135, 7.025], [9.337, 1.757, 5.595], [6.716, 5.608, 6.456], [10.193, 1.858, 11.534], [8.079, 3.522, 7.052], [2.84, 0.066, 7.227], [6.01, 0.874, 8.218], [5.399, 4.812, 10.364], [5.057, 2.26, 5.876], [9.622, 5.495, 6.254], [9.085, 1.985, 10.359], [6.217, 1.697, 11.259], [3.342, 8.028, 7.502], [1.396, 0.926, 5.148], [5.08, 5.308, 6.443], [1.356, 9.603, 11.839], [7.36, 7.098, 14.16], [7.493, 1.018, 7.539], [2.0, 0.577, 11.55], [2.554, 5.133, 13.926], [1.676, 6.366, 6.042], [3.011, 4.699, 11.417], [6.486, 9.35, 12.118], [9.753, 2.999, 9.275], [4.261, 6.503, 5.645], [3.459, 9.562, 9.558], [8.229, 5.972, 13.328], [0.707, 5.04, 6.392], [9.071, 9.486, 10.259], [0.707, 1.94, 7.42], [1.695, 2.996, 12.638], [5.08, 1.998, 7.489], [7.666, 2.433, 11.027], [9.072, 4.742, 23.313], [5.369, 9.79, 17.44], [7.208, 5.06, 19.183], [3.82, 2.155, 24.419], [7.32, 2.156, 24.421], [3.807, 10.082, 19.381], [5.569, 6.104, 24.794], [2.209, 8.869, 19.428], [10.407, 2.524, 19.668], [5.573, 10.205, 21.186], [9.034, 5.018, 21.161], [8.786, 9.024, 19.393], [0.316, 8.878, 23.037], [9.073, 3.3, 24.843], [3.82, 8.877, 23.034], [2.108, 7.509, 20.979], [4.604, 1.264, 15.697], [3.824, 6.156, 22.835], [6.385, 3.052, 17.278], [9.134, 7.556, 20.763], [7.314, 8.876, 23.036], [9.064, 9.99, 23.32], [7.318, 6.158, 22.835], [9.065, 0.856, 24.793], [2.031, 4.99, 21.15], [0.379, 6.428, 20.716], [5.568, 9.994, 23.323], [7.324, 3.627, 23.027], [2.069, 3.297, 24.837], [0.466, 0.872, 20.657], [9.767, 1.767, 16.506], [5.702, 3.65, 19.382], [2.26, 2.23, 20.626], [0.32, 6.158, 22.834], [5.572, 4.744, 23.312], [5.569, 0.859, 24.8], [0.317, 7.401, 24.423], [9.02, 0.098, 21.134], [3.818, 7.402, 24.423], [1.658, 3.398, 17.368], [9.064, 8.546, 24.848], [5.589, 4.976, 21.13], [9.035, 4.015, 19.344], [3.889, 7.553, 19.114], [7.243, 6.398, 20.71], [0.318, 2.154, 24.417], [2.068, 6.102, 24.79], [3.822, 3.626, 23.025], [2.068, 0.855, 24.79], [0.316, 0.907, 22.834], [5.504, 7.491, 21.045], [7.162, 1.048, 20.789], [7.315, 7.401, 24.424], [3.808, 4.564, 19.288], [1.9, 3.781, 19.432], [2.068, 9.989, 23.318], [5.477, 8.86, 19.464], [3.849, 6.249, 20.682], [0.826, 7.32, 18.812], [8.897, 4.058, 17.312], [2.126, 10.248, 21.202], [2.098, 8.864, 17.309], [3.826, 0.907, 22.836], [2.068, 8.545, 24.846], [3.88, 1.044, 20.705], [8.874, 10.349, 13.684], [7.316, 0.907, 22.837], [0.32, 3.627, 23.023], [5.565, 8.548, 24.852], [2.072, 4.741, 23.312], [9.068, 6.104, 24.792], [5.571, 3.302, 24.838], [6.176, 6.364, 14.956], [4.318, 5.867, 14.653], [4.72, 1.834, 18.615], [1.058, 1.769, 16.899], [9.252, 8.348, 17.614], [7.2, 10.305, 19.228], [0.238, 9.711, 19.534], [3.381, 2.815, 14.553], [8.042, 2.745, 16.385], [7.848, 3.284, 14.795], [9.83, 9.051, 14.209], [0.608, 6.737, 15.925], [2.886, 9.586, 15.176], [1.574, 0.841, 18.298], [3.645, 7.455, 14.878], [0.493, 8.0, 17.073], [7.636, 2.575, 19.641], [4.154, 4.847, 16.032], [0.091, 9.498, 15.822], [7.328, 0.929, 16.463], [1.024, 9.619, 13.423], [5.571, 1.02, 17.101], [1.942, 1.279, 15.489], [7.156, 7.751, 19.175], [5.472, 2.319, 20.953], [0.317, 5.017, 19.248], [8.518, 7.918, 14.987]]}, "structure_after_r2SCAN": {"cell_angstrom": [10.5, 10.5, 30.0], "elements": "O O Si O O O O O O Si Si O Si Si Si O O O Si O O O Si O O O Si Si O O Si O O O Si O Si O O Si O O O O O Si O Si O Si Si O O Si Si Si O O O O O Si O O O O Si Si O O O O Hf O O Hf Hf O O Hf O O O Hf O O O O O O O O O Hf O O O Hf Hf O O Hf O Hf O O Hf O Hf O Hf O O O Hf O Hf Hf O O O O O Hf Hf O Hf Hf Hf Hf O O O O O O Hf O O O O Hf O O O W O W O O O Na W O W O Na O O W O O O O O W O O O O O", "tags": "011110111000001011111011111000010110111000100010011000110110111011010101211221211111222112112222112221111222212121111222221121121111112211222222111111111111111111111111111", "positions_angstrom": [[4.499, 5.243, 7.972], [1.69, 2.587, 9.923], [4.564, 4.281, 11.685], [6.67, 8.286, 13.413], [2.534, 8.468, 11.705], [5.368, 9.921, 7.802], [4.971, 5.033, 13.053], [8.96, 0.446, 9.73], [8.764, 6.335, 10.916], [0.792, 3.009, 8.623], [7.914, 2.068, 6.348], [8.447, 5.785, 8.482], [2.76, 0.124, 5.608], [0.438, 2.083, 5.838], [8.052, 6.873, 9.559], [2.792, 8.955, 5.195], [0.301, 5.221, 12.337], [8.747, 8.312, 9.224], [9.444, 6.176, 12.37], [6.42, 6.915, 9.396], [0.084, 9.296, 10.953], [0.823, 3.657, 5.453], [3.797, 8.431, 10.689], [5.883, 1.037, 9.807], [7.918, 9.214, 11.414], [5.053, 2.707, 11.772], [1.282, 1.982, 11.418], [3.788, 9.513, 7.996], [1.086, 4.467, 7.904], [6.609, 2.054, 5.343], [2.963, 7.455, 6.025], [3.913, 6.976, 9.99], [4.731, 3.863, 5.718], [6.255, 0.439, 12.358], [5.046, 6.007, 9.363], [4.02, 1.155, 5.19], [1.809, 4.583, 12.63], [9.949, 7.606, 12.949], [5.193, 8.779, 11.405], [8.201, 5.135, 7.025], [9.337, 1.757, 5.595], [6.716, 5.608, 6.456], [10.178, 1.83, 11.543], [8.079, 3.522, 7.052], [2.84, 0.066, 7.227], [6.01, 0.874, 8.218], [5.352, 4.8, 10.384], [5.057, 2.26, 5.876], [9.622, 5.495, 6.254], [9.089, 1.948, 10.354], [6.212, 1.669, 11.27], [3.342, 8.028, 7.502], [1.396, 0.926, 5.148], [5.08, 5.308, 6.443], [1.356, 9.561, 11.937], [7.322, 6.995, 14.198], [7.493, 1.018, 7.539], [1.969, 0.54, 11.629], [2.501, 5.068, 13.998], [1.676, 6.366, 6.042], [2.976, 4.665, 11.469], [6.503, 9.323, 12.178], [9.749, 2.975, 9.273], [4.261, 6.503, 5.645], [3.471, 9.55, 9.568], [8.15, 5.86, 13.327], [0.707, 5.04, 6.392], [9.092, 9.455, 10.33], [0.707, 1.94, 7.42], [1.668, 2.945, 12.672], [5.08, 1.998, 7.489], [7.668, 2.384, 11.025], [8.864, 4.307, 24.083], [5.133, 9.408, 18.205], [7.016, 4.614, 19.981], [3.613, 1.72, 25.188], [7.113, 1.721, 25.19], [3.542, 9.592, 20.13], [5.362, 5.669, 25.563], [1.942, 8.402, 20.101], [10.27, 2.126, 20.393], [5.374, 9.73, 21.915], [8.866, 4.593, 21.914], [8.727, 8.552, 20.098], [0.109, 8.444, 23.807], [8.866, 2.865, 25.612], [3.612, 8.443, 23.804], [1.841, 7.04, 21.606], [4.158, 0.899, 16.558], [3.617, 5.721, 23.605], [6.162, 2.567, 18.108], [8.874, 7.174, 21.64], [7.107, 8.442, 23.805], [8.857, 9.556, 24.09], [7.111, 5.723, 23.605], [8.858, 0.421, 25.562], [1.816, 4.529, 21.909], [0.083, 5.994, 21.475], [5.36, 9.559, 24.093], [7.117, 3.193, 23.796], [1.862, 2.862, 25.606], [0.264, 0.501, 21.487], [9.492, 1.324, 17.11], [5.52, 3.182, 20.212], [2.078, 1.72, 21.193], [0.113, 5.724, 23.603], [5.365, 4.309, 24.081], [5.361, 0.424, 25.569], [0.11, 6.966, 25.193], [8.848, -0.384, 21.916], [3.611, 6.967, 25.193], [1.505, 2.964, 18.11], [8.857, 8.111, 25.617], [5.379, 4.531, 21.916], [8.847, 3.58, 20.078], [3.705, 7.089, 19.867], [7.06, 5.988, 21.476], [0.111, 1.72, 25.187], [1.86, 5.667, 25.559], [3.615, 3.191, 23.795], [1.861, 0.42, 25.56], [0.109, 0.472, 23.604], [5.314, 7.044, 21.765], [6.991, 0.551, 21.54], [7.107, 6.967, 25.194], [3.628, 4.123, 20.052], [1.687, 3.371, 20.134], [1.86, 9.554, 24.088], [5.305, 8.401, 20.176], [3.643, 5.786, 21.418], [0.043, 7.166, 19.665], [8.636, 3.571, 18.071], [1.888, 9.806, 21.982], [1.819, 7.988, 18.091], [3.619, 0.472, 23.606], [1.861, 8.11, 25.616], [3.688, 0.56, 21.45], [8.958, 10.19, 14.28], [7.108, 0.473, 23.606], [0.113, 3.192, 23.793], [5.358, 8.114, 25.622], [1.865, 4.306, 24.081], [8.861, 5.669, 25.561], [5.364, 2.867, 25.608], [6.115, 6.306, 15.003], [4.283, 5.749, 14.731], [4.509, 1.373, 19.447], [0.839, 1.48, 17.269], [8.966, 8.305, 18.101], [7.084, 9.84, 19.975], [0.107, 9.59, 20.124], [3.144, 2.756, 15.058], [7.796, 2.3, 17.074], [7.573, 2.973, 15.539], [9.913, 8.793, 14.424], [-0.072, 5.937, 17.08], [2.698, 9.273, 16.028], [1.483, 0.148, 18.19], [3.564, 7.281, 15.159], [0.072, 7.528, 17.696], [7.49, 2.149, 20.51], [4.18, 4.59, 16.016], [0.297, 8.635, 16.078], [6.965, 0.554, 17.02], [0.962, 9.507, 13.517], [5.276, 0.645, 17.849], [1.519, 1.322, 15.668], [7.029, 7.324, 19.912], [5.285, 1.837, 21.754], [0.128, 4.655, 19.955], [8.519, 7.67, 15.092]]}, "run_times": ["melt and quench of 2 cells with the learned potential PET-MAD, 64 runs (171 atoms): 2,325 to 6,696 s each on 4 vCPUs (AMD EPYC, Intel Xeon).", "r²SCAN relaxation, 127 runs (171 atoms): 141 to 1,203 s each on 16 vCPUs (AMD EPYC, Intel Xeon).", "HSE06 single point, 4 runs (171 atoms): 728 to 1,085 s each on 16 vCPUs (AMD EPYC, Intel Xeon)."]}